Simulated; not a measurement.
{"formula": "IrPt2", "space_group": "I4/mmm", "property": "Bader charges", "method": {"name": "r²SCAN, with Bader's analysis of the density", "program": "our DFT code", "known_error": "In our tests on over 100 crystals, our DFT code's and VASP's mean charges of an element differed by 0.01 e in the median, and by about 0.3 e at most, in perchlorates, where our DFT code's match a calculation with all the electrons."}, "notes": ["A Bader charge is not an oxidation state: in a salt it's usually smaller, and in an alloy it also counts how the atoms share the space.", "Our own script averages the atoms' charges, and gives any maximum of the density on a bond between two like atoms of a non-metal or metalloid to those atoms.", "Electrons between the atoms, as in an electride, count as an atom's unless the density has a maximum there.", "The values leave out spin–orbit coupling."], "values": {"mean_charges_e": {"Ir": 0.14, "Pt": -0.07}, "mean_basin_volumes_Å3": {"Ir": 14.5, "Pt": 15.2}}, "structure": {"cell": {"a": 2.768, "c": 11.695}, "sites": [["Ir", "2a", 0, 0, 0], ["Pt", "4e", 0, 0, 0.337]], "relaxed_in": "r²SCAN", "starting_structure": "a calculated one from the Alexandria database"}, "ground_state": {"method": "r²SCAN", "program": "our DFT code", "energy_above_hull_meV_per_atom": 82, "magnetic_order": "none"}, "run_times": {"this_property": ["Our DFT code, r²SCAN single point with Bader charges (3 atoms, 4,608 k-points): 20 s on 4 vCPUs (Intel Xeon)."]}}